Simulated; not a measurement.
{"formula": "Ni6InTe2", "space_group": "I4mm", "property": "altermagnetism and spin splitting", "method": {"name": "r²SCAN", "program": "dft", "known_error": "Its classing of a given order agreed with a second analysis for all 137 antiferromagnets in our tests, so it is as sure as the calculated order and structure."}, "notes": ["The values leave out spin–orbit coupling."], "caution": "The crystal's structure or ground state is in some doubt; see the notes after the results.", "values": {"is_altermagnet": false, "largest_spin_moment_within_a_sphere_μB": 0.26}, "structure": {"cell": {"a": 3.761, "c": 19.253}, "sites": [["Ni", "2a", 0, 0, 0], ["Ni", "2a", 0, 0, 0.3064], ["Ni", "4b", 0, 0.5, 0.0938], ["Ni", "4b", 0, 0.5, 0.4042], ["In", "2a", 0, 0, 0.4989], ["Te", "2a", 0, 0, 0.1761], ["Te", "2a", 0, 0, 0.8152]], "relaxed_in": "r²SCAN", "starting_structure": "a calculated one, made by putting other elements into a structure from the Materials Project or the Crystallography Open Database and relaxing it with the learned potential PET-OMat"}, "ground_state": {"method": "r²SCAN", "program": "dft", "energy_above_hull_meV_per_atom": 38, "magnetic_order": "antiferromagnetic", "kind_of_order_is_decided_in_this_method": false}, "notes_on_the_results": {"notes": ["In the calculated order, spins are parallel out to 2.66 Å, and opposed in all of the Ni3–Ni4 pairs at 3.65 Å and in none of the Ni3–Ni3 pairs at 3.76 Å. An element's sites are numbered as they come in the structure. The real crystal's pattern can be another.", "It isn't an altermagnet, since a translation takes one spin's atoms to the other's, which makes the two spins' bands the same at every k-point. None of the orders that were searched is one.", "The remaining notes are on the crystal's structure and ground state.", "The magnetic order is undecided, since the lowest states are too close to rank with confidence. DFT often gives a metal weak moments that the real one lacks, so this one's may not be real."]}}